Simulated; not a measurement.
{"formula": "Cs2Ag2TiS4", "space_group": "P4_2/mcm", "property": "relaxed structure and ground state", "method": {"name": "AM05", "program": "VASP 6.6.1", "in_general": "The crystal is relaxed with density functional theory in VASP, a plane-wave PAW code, using AM05, a GGA functional, with spin. DFT starts from a learned potential's guess (PET-MAD or PET-OMat) where that lies near the starting structure, and from the starting structure too where the guess goes far. A few collinear magnetic orders are tried wherever a moment survives, and the relaxation keeps the starting symmetry unless such an order lowers it. All this is at 0 K, for perfectly ordered crystals, without zero-point energy, spin–orbit coupling, a Hubbard U or long-range dispersion forces. VASP gives the energies, forces and stresses, and our own optimiser moves the atoms and the cell, with the stress corrected for the finite cutoff."}, "structure": {"cell": {"a": 5.976, "c": 13.822}, "sites": [["Cs", "4i", 0.2646, 0.2646, 0], ["Ag", "4e", 0, 0.5, 0.25], ["Ti", "2b", 0, 0, 0.25], ["S", "8o", 0.217, 0.217, 0.3486]], "relaxed_in": "AM05", "starting_structure": "a measured one from the Crystallography Open Database", "before_relaxation": {"space_group": "P4_2/mcm", "cell": {"a": 6.024, "c": 13.566}, "sites": [["Cs", "4i", 0.2714, 0.2714, 0], ["Ag", "4e", 0, 0.5, 0.25], ["Ti", "2b", 0, 0, 0.25], ["S", "8o", 0.2148, 0.2148, 0.3519]]}}, "values": {"volume_Å3_per_atom": 27.43, "density_g_per_cm3": 4.42, "band_gap_eV": 1.53, "least_direct_gap_eV": 1.87, "magnetic_order": "none"}, "measured": ["Measured at 153 K: a = 6.024 Å and c = 13.566 Å (Huang and Ibers, Inorganic Chemistry, 2001; COD 4319682). The relaxed volume is 0.3% larger. In the measured cell, the relaxed fractional coordinates put every atom within 0.06 Å of its measured place."], "notes_on_the_results": {"notes": ["Relaxed Cs₂Ag₂TiS₄: space group P4_2/mcm, 18 atoms in the primitive cell, 27.43 Å³ per atom, 4.42 g/cm³", "Neighbours: Cs has 8 S (4 at 3.57 and 4 at 3.75 Å) [CsS₈ cube]. Ag has 4 S at 2.53 Å and 2 Ti at 2.99 Å [AgS₄ tetrahedron, angles 96 to 118°]. Ti has 4 S at 2.28 Å and 4 Ag at 2.99 Å [TiS₄ tetrahedron]. S has 1 Ti at 2.28 Å, 2 Ag at 2.53 Å and 4 Cs (2 at 3.57 and 2 at 3.75 Å). The shortest Cs–Cs distance is 3.98 Å.", "Elemental S couldn't be calculated in AM05, so there is no formation energy.", "Magnetism: no moments survive from a start with parallel spins.", "Band gap (AM05): 1.53 eV, indirect, from M to Γ. The least direct gap is 1.87 eV, at M."]}, "run_times": {"this_calculation": ["VASP, AM05 single point, 2 runs (18 atoms): 71 s (75 k-points) and 2.0 min (18 k-points, spin-polarised, light settings) on 32 vCPUs (AMD EPYC).", "The learned potential PET-OMat, finite-difference Hessian to precondition DFT's relaxation (18 atoms): 10 s on 4 vCPUs (AMD EPYC).", "VASP, AM05 relaxation (18 atoms, 18 k-points, 3 steps): 2.3 min on 32 vCPUs (AMD EPYC).", "VASP, AM05 single point with band energies (18 atoms, 18 k-points, bands at 41 k-points): 2.5 min on 32 vCPUs (AMD EPYC).", "Together these used 4.3 vCPU-hours."]}}